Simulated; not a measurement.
{"formula": "RbAuI3", "space_group": "C2/m", "property": "band gap under pressure", "method": {"name": "r²SCAN+rVV10, from cells of slightly less and more volume with the shape and atoms relaxed, at 0 K", "program": "dft", "known_error": "In our tests of r²SCAN on nine mostly stiff crystals without moments, the gap's dE/d ln V was on average 1.0 eV from the measured one and its dE/dP 7 meV per GPa, though a soft crystal's error per GPa can be many times that."}, "notes": ["The slopes leave out spin–orbit coupling, which can change them."], "caution": "The crystal's structure or ground state is in some doubt; see the notes after the results.", "structure": {"cell": {"a": 13.411, "b": 7.923, "c": 8.559, "beta": 119.11}, "sites": [["Rb", "4i", 0.2265, 0, 0.7223], ["Au", "2a", 0, 0, 0], ["Au", "2d", 0, 0.5, 0.5], ["I", "4i", 0.2221, 0, 0.1485], ["I", "8j", 0.0355, 0.2625, 0.3094]], "relaxed_in": "r²SCAN+rVV10", "starting_structure": "a measured one from the Crystallography Open Database"}, "values": {"gap_slope_with_pressure_meV_per_GPa": -271, "gap_slope_with_log_volume_eV": 4.06, "least_direct_gap_slope_with_log_volume_eV": 4.5, "hydrostatic_bulk_modulus_GPa": 15.0}, "ground_state": {"method": "r²SCAN+rVV10", "program": "dft", "energy_above_hull_meV_per_atom": 0, "band_gap_eV": 0.58, "band_gap_with_spin_orbit_eV": 0.51, "magnetic_order": "none"}, "notes_on_the_results": {"notes": ["With 2% less and more volume (steps of 0.02 in ln V), and the shape and atoms relaxed, the pressure changes by +0.32 and −0.28 GPa, which is a bulk modulus of 15.0 GPa. Each 1% of volume changes a by 0.22%, b by 0.22% and c by 0.44%, and the angles too.", "The r²SCAN+rVV10 gap changes by −82 meV when squeezed and by +80 meV when stretched, so dE/d ln V is 4.06 eV and dE/dP is −271.2 meV per GPa.", "The least direct gap changes by −93 meV when squeezed and by +87 meV when stretched, so its dE/d ln V is 4.50 eV and its dE/dP is −301.1 meV per GPa.", "The remaining notes are on the crystal's structure and ground state.", "In our tests on compounds of Rh, Ir, Pd, Pt or Au with oxygen or a halogen, so narrow a gap in r²SCAN+rVV10 was typically 45 to 65% narrower than HSE06's, which may itself be too wide."]}, "run_times": {"this_property": ["r²SCAN+rVV10 relaxation in a fixed cell, 9 runs (10 atoms, 100 k-points): from 9 s (1 step) to 24 s (4 steps) on 16 vCPUs (AMD EPYC), summing to 2.7 min.", "r²SCAN+rVV10 single point with band energies, 3 runs (10 atoms, 60 k-points): from 9 s to 10 s (both of those: bands at 37 k-points) on 16 vCPUs (AMD EPYC), summing to 29 s.", "Together these used 51 vCPU-minutes."]}}